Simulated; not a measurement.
{"formula": "Sc3CuZn", "space_group": "Cmcm", "property": "orbital make-up of the electronic states", "method": {"name": "r²SCAN, with Löwdin's projections of the states", "program": "our DFT code", "known_error": "In our tests on 61 crystals, our DFT code and VASP agreed within 0.05 eV on a centre and 1 point on a share nine times in ten, but another choice of orbitals often changes a share by 10 to 60% of itself, and typically moves a centre by 0.1 eV, or by 0.3 for an early metal's d and 0.7 for a metal's p."}, "notes": ["Our DFT code projects the states on free atoms' orbitals, made orthogonal by Löwdin's method, and our own script averages over energy, so counts and shares are approximate.", "A shell's centre is the mean energy of the middle 80% of its filled states, over all its element's atoms, and its marks are the means around their 10% and 90% points. Its count includes its share of the bonds, so a formally empty shell has one too.", "In our tests against measurement (in arXiv:1505.05245 and arXiv:2007.11150), r²SCAN put the d states of Zn and Cd 1.6 to 3.2 eV too high.", "Energies are from the Fermi level, and states are counted down to −12 eV, or −17 for Sc 3d and Zn 3d. A shell may have gaps between its marks, so its centre is a mean and needn't be a level. Weight in a distant band can pull a mark far out, and the centre too.", "Densities of states are of both spins, and are converged to about 5%, except beside narrow peaks and in dips. Those at the Fermi level are averaged over about 0.1 eV, so beside a steep edge they take in its tail.", "The rest of the states lies in shells that aren't named, such as most elements' outer s, or in no orbital, as between the atoms. Most metals' empty p shells aren't projected on, so their neighbours' counts and shares take in part of that weight.", "The d shell of Sc is wide enough to take in part of the neighbours' states, so its weight in the filled states and at the Fermi level can be too high.", "The remaining notes are on the crystal's structure and ground state.", "r²SCAN can give a metal moments that are too large, or that the real one lacks, and can choose the wrong order."], "structure": {"cell": {"a": 4.683, "b": 17.528, "c": 4.68}, "sites": [["Sc", "4c", 0, 0.0639, 0.25], ["Sc", "4c", 0, 0.2497, 0.25], ["Sc", "4c", 0, 0.4351, 0.25], ["Cu", "4c", 0, 0.6561, 0.25], ["Zn", "4c", 0, 0.845, 0.25]], "relaxed_in": "r²SCAN", "starting_structure": "a calculated one from the Alexandria database"}, "values": {"filled_shells": {"Sc 3d": {"electrons_per_atom": 2.0, "centre_eV": -1.41, "lower_mark_eV": -3.8, "upper_mark_eV": -0.2}, "Cu 3d": {"electrons_per_atom": 9.7, "centre_eV": -3.23, "lower_mark_eV": -3.5, "upper_mark_eV": -2.8}, "Zn 3d": {"electrons_per_atom": 9.9, "centre_eV": -7.3, "lower_mark_eV": -7.4, "upper_mark_eV": -7.3}}, "states_at_the_fermi_level_per_eV_per_atom": 0.67, "mean_states_per_eV_per_atom_in_ranges_from_the_fermi_level": {"−1.5 to 0 eV": 0.77, "−0.3 to 0 eV": 0.74, "0 to 0.3 eV": 0.75, "0 to 1.5 eV": 0.97}, "shares_at_the_fermi_level_percent": {"Sc 3d": 69, "Cu 3d": 3, "the rest": 27}, "states_at_the_fermi_level_per_eV_per_atom_of_its_element": {"Sc 3d": 0.77, "Cu 3d": 0.11, "Zn 3d": 0.011}}, "ground_state": {"method": "r²SCAN", "program": "our DFT code", "energy_above_hull_meV_per_atom": 43, "magnetic_order": "antiferromagnetic"}, "notes_on_the_results": {"notes": ["Within 1.5 eV of the Fermi level the density of states, per eV and atom and averaged over about 0.1 eV, is highest (1.42) at +1.45 eV. Within 1.5 eV of the Fermi level it is lowest (0.60) at +0.75 eV."]}, "run_times": {"this_property": ["Our DFT code, r²SCAN single point with density of states (20 atoms, 192 k-points, 784-point k-mesh for the density of states, spin-polarised): 2.0 min on 16 vCPUs (AMD EPYC)."]}}